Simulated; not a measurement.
{"formula": "Y5As4Te", "space_group": "Immm", "property": "relaxed structure and formation energy", "method": {"name": "r²SCAN+rVV10", "program": "dft", "known_error": "On compounds with a large volume per atom in our tests, it missed measured formation enthalpies by 0.06 eV per atom and volumes by 1.7% on average. Its competing phases and elements may have used one too. Put on one zero, their energies agreed within 0.13 meV per atom in nine of ten, but about one magnetic run in fifty ended in another state."}, "notes": ["A learned potential took the relaxation's first steps, and DFT finished it. No distortion of lower symmetry was looked for, except any that an order of spins or orbitals brings, so the crystal may be unstable against one.", "The values with spin–orbit coupling rest on a further run, with no atom moved. All the others leave it out.", "The hull is built from a list of measured and predicted phases of these elements, in the same method. Most of those were relaxed by a learned potential and then loosely by DFT, which in a few left the potential's cell as it was.", "In our tests the cohesive energies of 22 transition metals missed by 0.4 eV per atom on average, and a compound carries its elements' errors in proportion.", "The states at the Fermi level are averaged over about 0.1 eV.", "A label such as Y1 counts that element's sites, in the structure's order.", "The formation energy is relative to hcp Y (ferromagnetic in r²SCAN+rVV10, unlike the real metal; the moments lower that metal by about 40 meV per Y atom), grey As and trigonal Te."], "structure": {"cell": {"a": 4.139, "b": 5.88, "c": 20.795}, "sites": [["Y", "2a", 0, 0, 0], ["Y", "4i", 0, 0, 0.1986], ["Y", "4i", 0, 0, 0.389], ["As", "4j", 0.5, 0, 0.0994], ["As", "4j", 0.5, 0, 0.297], ["Te", "2d", 0.5, 0, 0.5]], "relaxed_in": "r²SCAN+rVV10", "before_relaxation": {"source": "a calculated one from the Alexandria database", "space_group": "Immm", "cell": {"a": 4.157, "b": 5.914, "c": 20.922}, "sites": [["Y", "2a", 0, 0, 0], ["Y", "4i", 0, 0, 0.1984], ["Y", "4i", 0, 0, 0.3887], ["As", "4j", 0.5, 0, 0.0993], ["As", "4j", 0.5, 0, 0.2967], ["Te", "2d", 0.5, 0, 0.5]]}}, "values": {"formation_energy_eV_per_atom": -1.809, "energy_above_hull_meV_per_atom": 15, "cohesive_energy_eV_per_atom": 5.46, "band_gap_eV": 0.0, "states_at_fermi_level_per_eV_per_atom": 0.19, "unenhanced_sommerfeld_coefficient_mJ_per_K2_per_mol_of_atoms": 0.44, "density_g_per_cm3": 5.72, "volume_Å3_per_atom": 25.3, "magnetic_order": "none", "formation_energy_with_spin_orbit_eV_per_atom": -1.808, "band_gap_with_spin_orbit_eV": 0.0, "states_at_fermi_level_with_spin_orbit_per_eV_per_atom": 0.19, "dimensions_of_bonding": 3, "is_polar": false, "nearest_neighbours_Å": {"Y–As": 2.82, "Y–Te": 2.94}, "neighbours": {"Y1": "4 As at 2.93 Å and 2 Te at 2.94 Å [YAs₄Te₂ octahedron]", "Y2": "6 As (2 at 2.91, 2 at 2.92 and 2 at 2.94 Å) [YAs₆ octahedron]", "Y3": "4 As (2 at 2.82 and 2 at 2.95 Å) and 2 Te at 3.10 Å [YAs₄Te₂ octahedron, angles 84 to 94°]", "As1": "6 Y (2 at 2.92, 2 at 2.93 and 2 at 2.95 Å)", "As2": "6 Y (2 at 2.82, 2 at 2.91 and 2 at 2.94 Å)", "Te": "6 Y (2 at 2.94 and 4 at 3.10 Å)"}, "shortest_distances_of_other_pairs_Å": {"Y–Y": 3.96}, "lowest_mixture_of_other_formulas": [{"formula": "Y4As3Te", "space_group": "P6_3/mmc", "share_of_atoms": 0.8, "formation_energy_eV_per_atom": -1.823, "structure_is_by_analogy": true}, {"formula": "YAs", "space_group": "Fm-3m", "share_of_atoms": 0.2, "formation_energy_eV_per_atom": -1.831, "structure_is_from": "the Materials Project"}], "energy_above_that_mixture_meV_per_atom": 15}, "notes_on_the_results": {"notes": ["Through their 4 As and 2 Te, Y1 and Y3 each share edges with 12 Y, and corners with 6 Y (Y–As/Te–Y 171 to 180°). Through its 6 As, Y2 shares edges with 12 Y, and corners with 6 Y (Y–As–Y 176 to 180°).", "Another structure of this formula, one built by analogy with a form of Th₅As₄Te, in space group C2/m, lies 13 meV per atom below the crystal. That structure has a formation energy of −1.822 eV per atom and 25.3 Å³ per atom, and is listed with 10 atoms in its primitive cell. On its own mesh of k-points, that structure's gap is zero in r²SCAN+rVV10.", "The relaxed crystal is itself among the listed phases, one from Alexandria.", "No lower state came from starting with parallel spins."]}, "run_times": {"relaxation_and_ground_state": ["The learned potential PET-MAD, first guess at the structure, which DFT may not use (10 atoms): 10 s on 4 vCPUs (AMD EPYC).", "r²SCAN+rVV10 single point, 4 runs (10 atoms): from 13 s (120 k-points, light settings) to 19 s (120 k-points, spin-polarised, light settings) on 4 vCPUs (AMD EPYC), summing to 65 s.", "r²SCAN+rVV10 single point (10 atoms, 336 k-points): 9 s on 16 vCPUs (AMD EPYC).", "r²SCAN+rVV10 relaxation (10 atoms, 200 k-points, 5 steps): 11 s on 16 vCPUs (AMD EPYC).", "r²SCAN+rVV10 single point with band energies (10 atoms, 240 k-points, bands at 185 k-points): 16 s on 16 vCPUs (AMD EPYC).", "r²SCAN+rVV10 single point with density of states (10 atoms, 100 k-points, 800-point k-mesh for the density of states): 12 s on 16 vCPUs (AMD EPYC).", "r²SCAN+rVV10+SOC single point with density of states (10 atoms, 100 k-points, 800-point k-mesh for the density of states): 39 s on 16 vCPUs (AMD EPYC).", "Together these used 28 vCPU-minutes."]}}